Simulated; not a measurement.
{"formula": "Mg2NiO3", "space_group": "C2/m", "property": "electric field gradients and quadrupole couplings", "method": {"name": "r²SCAN+U (U = 2.4 eV on Ni)", "program": "our DFT code", "known_error": "In our tests on 74 crystals, none a known magnet or with a U, 83 quadrupole couplings lay typically 10% from the measured ones, but small ones can be far off, and in four salts with nearly degenerate d orbitals Fe's Mössbauer splittings were mostly 1.6 to 3 times too large."}, "notes": ["The gradients are for atoms at rest. Vzz is the tensor's principal value of largest size. A coupling is the size of eQVzz/h, for the isotope's tabulated quadrupole moment Q (Stone, IAEA, INDC(NDS)-0833, 2021). A site's number counts its element's sites in the structure's order.", "The gradient at Ni is less sure than the known error says. In our repeats of gradients over 0.3 × 10²¹ V/m² that passed our other checks, our DFT code's and VASP's sizes differed by over a quarter at 17 of 48 sites of Ni and 12 of 44 of Ir, against 4% of all others.", "The gradients are those of the magnetic state, whose order, uneven filling of the orbitals or slight distortion can give a site a gradient or an asymmetry that the structure's symmetry forbids. Where it makes a site's atoms differ, the largest is given. An NQR line leaves out the hyperfine field of that order, which would split it.", "The remaining notes are on the crystal's structure and ground state.", "In our tests on oxides of divalent Mn or Ni, the gap in r²SCAN with a U was mostly too narrow, by up to 1.8 eV.", "r²SCAN+U can choose the wrong magnetic order, or give one to a crystal that really has none."], "values": {"sites": {"Mg1": {"Vzz_1e21_V_per_m2": -0.117, "asymmetry": 0.68, "Vzz_axis": "at 68° to its shortest bond (to O)", "isotope": "25Mg", "quadrupole_coupling_size_MHz": 0.565, "highest_NQR_line_MHz": 0.158}, "Mg2": {"Vzz_1e21_V_per_m2": -0.08, "asymmetry": 0.13, "Vzz_axis": "at 49° to its shortest bond (to O)", "isotope": "25Mg", "quadrupole_coupling_size_MHz": 0.386, "highest_NQR_line_MHz": 0.115}, "Mg3": {"Vzz_1e21_V_per_m2": 0.096, "asymmetry": 0.63, "Vzz_axis": "at 51° to its shortest bond (to O)", "isotope": "25Mg", "quadrupole_coupling_size_MHz": 0.462, "highest_NQR_line_MHz": 0.13}, "Ni": {"Vzz_1e21_V_per_m2": 0.066, "asymmetry": 0.47, "isotope": "61Ni", "quadrupole_coupling_size_MHz": 0.26, "highest_NQR_line_MHz": 0.135}, "O1": {"Vzz_1e21_V_per_m2": -2.44, "asymmetry": 0.01, "isotope": "17O", "quadrupole_coupling_size_MHz": 1.51, "highest_NQR_line_MHz": 0.454}, "O2": {"Vzz_1e21_V_per_m2": -2.41, "asymmetry": 0.01, "isotope": "17O", "quadrupole_coupling_size_MHz": 1.49, "highest_NQR_line_MHz": 0.447}}}, "structure": {"cell": {"a": 5.144, "b": 8.91, "c": 5.127, "beta": 109.53}, "sites": [["Mg", "2a", 0, 0, 0], ["Mg", "2d", 0, 0.5, 0.5], ["Mg", "4g", 0, 0.3317, 0], ["Ni", "4h", 0, 0.1664, 0.5], ["O", "4i", 0.2524, 0, 0.7525], ["O", "8j", 0.25, 0.3341, 0.7524]], "relaxed_in": "r²SCAN+U (U = 2.4 eV on Ni)", "starting_structure": "a calculated one from the Alexandria database"}, "ground_state": {"method": "r²SCAN+U", "program": "our DFT code", "energy_above_hull_meV_per_atom": 7, "magnetic_order": "antiferromagnetic"}, "run_times": {"this_property": ["Our DFT code, r²SCAN+U single point with electric field gradients (24 atoms, 196 k-points, spin-polarised): 33 s on 16 vCPUs (AMD EPYC)."]}}